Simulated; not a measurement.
{"formula": "Ca2RhNbO6", "space_group": "P2_1/c", "property": "lattice thermal conductivity", "of": {"temperature_K": 600}, "method": {"name": "the phonons' Boltzmann equation with three-phonon, four-phonon and isotope scattering, and wave-like tunnelling between branches, on forces from r²SCAN", "program": "The DFT code, phono3py 4.13 and FourPhonon 1.3, with our own scripts for the force constants", "known_error": "In our test of r²SCAN near 300 K on 7 crystals with such strongly damped phonons, it was typically a factor of 1.4 from the measured value, and mostly too low."}, "notes": ["The crystal is taken as perfectly ordered, and any mixing of its elements on one kind of site, as in a solid solution, would usually lower the conductivity, and greatly if their masses differ widely.", "The conductivity is a mean over directions, for the perfect lattice as it is at 0 K, whether or not that survives to this temperature.", "The force constants were fitted to the forces in 70 randomly displaced supercells, with Born charges found by perturbation theory with r²SCAN.", "The strongest bonds set the cubic forces' share, which says little of a loosely held atom.", "The carriers' medians are weighted by the heat that each mode carries, and that of the free path needn't be the product of the other two. These medians follow whichever modes still carry the heat, so more scattering can raise them.", "Branches are counted from the lowest at each wavevector.", "The phonons' mesh has 315 wavevectors, and a listed mode's share of the heat is that of all its equivalent wavevectors together. The modes nearest Γ also stand for the longer waves that the mesh misses, so their shares, and those of the lowest frequencies, depend on the mesh.", "Tunnelling between branches is in the conductivity, and is left out of the shares of the heat and of the medians.", "An element's sites are numbered in the order in which the structure lists them.", "Wavevectors q are in the reciprocal axes of the conventional cell.", "The remaining notes are on the crystal's structure and ground state.", "In our tests on compounds of Rh, Ir, Pd, Pt or Au with oxygen or a halogen, the gap in r²SCAN was typically 30 to 50% narrower than HSE06's, which may itself be too wide."], "caution": "Some of these results are doubtful; see the notes after them.", "structure": {"cell": {"a": 5.419, "b": 5.578, "c": 9.404, "beta": 124.6}, "sites": [["Ca", "4e", 0.2341, 0.0534, 0.7476], ["Rh", "2a", 0, 0, 0], ["Nb", "2d", 0.5, 0, 0.5], ["O", "4e", 0.1598, 0.2, 0.455], ["O", "4e", 0.2523, 0.7093, 0.4504], ["O", "4e", 0.3456, 0.0276, 0.253]], "relaxed_in": "r²SCAN", "starting_structure": "a calculated one from the Alexandria database"}, "values": {"conductivity_W_per_m_K": 4.0, "conductivity_by_axis_W_per_m_K": {"a": 4.0, "b": 3.7, "c": 3.9}, "principal_conductivities_W_per_m_K": [3.7, 3.8, 4.3], "isotopically_pure_conductivity_W_per_m_K": 4.0, "conductivity_in_100_nm_grains_W_per_m_K": 3.3, "conductivity_by_axis_within_one_100_nm_grain_W_per_m_K": {"a": 3.4, "b": 3.1, "c": 3.2}, "frequency_below_which_heat_is_carried_in_100_nm_grains_cm-1": {"50%": 90, "90%": 312}, "percent_of_heat_by_the_lowest_three_branches_in_100_nm_grains": 65, "lattice_thermal_diffusivity_mm2_per_s": 1.2, "isochoric_heat_capacity_MJ_per_m3_K": 3.3, "heat_carriers": {"median_free_path_nm": 17, "median_speed_km_per_s": 3.7, "median_lifetime_ps": 3.9, "percent_of_heat_capacity_that_carries_half_the_heat": 0.56}, "frequency_below_which_heat_is_carried_cm-1": {"50%": 81, "90%": 264}, "percent_of_heat_by_frequency_cm-1": {"0 to 50": 20, "50 to 100": 46, "100 to 150": 13, "150 to 200": 5, "200 to 250": 4, "250 to 300": 3, "300 to 350": 2, "350 to 400": 1, "400 to 450": 1, "over 450": 5}, "percent_of_heat_by_branch": {"1": 26, "2": 21, "3": 24, "4": 3, "5": 4, "6": 1, "7 to 60": 22}, "modes_that_carry_the_most_heat": [{"branch": 3, "at": "q = (1/9, 0, 0)", "equivalent_wavevectors": 2, "frequency_cm-1": 60, "speed_km_per_s": 7.1, "lifetime_ps": 12, "percent_of_heat": 3.9}, {"branch": 3, "at": "q = (0, 1/7, 0)", "equivalent_wavevectors": 2, "frequency_cm-1": 64, "speed_km_per_s": 7.3, "lifetime_ps": 8.2, "percent_of_heat": 3.2}, {"branch": 3, "at": "q = (1/9, 0, −1/5)", "equivalent_wavevectors": 2, "frequency_cm-1": 56, "speed_km_per_s": 6.9, "lifetime_ps": 9.7, "percent_of_heat": 2.8}, {"branch": 3, "at": "q = (0, 1/7, 1/5)", "equivalent_wavevectors": 4, "frequency_cm-1": 90, "speed_km_per_s": 7.1, "lifetime_ps": 4.8, "percent_of_heat": 2.8}, {"branch": 3, "at": "q = (0, 0, 1/5)", "equivalent_wavevectors": 2, "frequency_cm-1": 69, "speed_km_per_s": 7.7, "lifetime_ps": 6.2, "percent_of_heat": 2.4}, {"branch": 3, "at": "q = (1/9, 1/7, 0)", "equivalent_wavevectors": 4, "frequency_cm-1": 90, "speed_km_per_s": 7.0, "lifetime_ps": 4.0, "percent_of_heat": 2.3}, {"branch": 3, "at": "q = (1/9, 1/7, −1/5)", "equivalent_wavevectors": 4, "frequency_cm-1": 91, "speed_km_per_s": 7.2, "lifetime_ps": 3.9, "percent_of_heat": 2.3}, {"branch": 1, "at": "q = (1/9, 0, −1/5)", "equivalent_wavevectors": 2, "frequency_cm-1": 33, "speed_km_per_s": 4.4, "lifetime_ps": 18, "percent_of_heat": 2.1}], "heat_capacity_weighted_anharmonic_linewidth_percent_of_frequency": 4.1, "cubic_forces_at_classical_thermal_displacements_percent_of_harmonic": 22, "four_phonon_percent_of_heat_carrying_phonons_scattering": 12, "tunnelling_percent_of_conductivity": 22}, "ground_state": {"method": "r²SCAN", "program": "dft", "energy_above_hull_meV_per_atom": 0, "magnetic_order": "none"}, "notes_on_the_results": {"notes": ["The direction of the lowest principal value lies along b.", "The conductivity would be 12% higher without four-phonon scattering, and unchanged in the relaxation-time approximation.", "Our own correction for the longest sound waves, which phono3py's mesh samples poorly, gives 14% of the conductivity.", "The grains' walls are taken to scatter every phonon. The conductivity in grains includes 0.86 W/(m K) of tunnelling, which was calculated again with the walls' scattering added to the modes' widths. The values by axis within one grain include tunnelling.", "Tunnelling isn't calculated again for the mean values without four-phonon scattering and with one isotope of each element, but is held at 0.86 W/(m K).", "By the fitted force constants, the lowest optical mode at Γ is 108 cm⁻¹, with 34% of its kinetic energy on Nb, 27% on Ca, 22% on O (11% on O1 and 10% on O2) and 18% on Rh; and the lowest mode of the waves that double the cell, at q = (0, 0, 1/2), is 74 cm⁻¹, with 29% of its kinetic energy on Nb, 25% on Rh, 25% on O (10% on O1) and 21% on Ca. A mode can be low because its atoms are heavy, so these shares needn't show which atom is held most loosely.", "At 600 K its phonons are strongly damped. Heat then also shifts their frequencies, which is left out, and can change the value by a third or more.", "A separate calculation of its harmonic spectrum, by frozen waves, found no imaginary mode at its own wavevectors."]}, "run_times": {"this_property": ["Drawing of randomly displaced supercells: 3 s on 4 vCPUs (AMD EPYC).", "r²SCAN single point, 74 runs: from 11 s (60 atoms, 12 k-points) to 55 s (100 atoms, 2×2×2 k-mesh) on 16 vCPUs (AMD EPYC), summing to 26 min.", "r²SCAN DFPT permittivity and Born charges with their ground state (20 atoms, 96 k-points, further k-points of its own for the field's response): 99 s on 16 vCPUs (AMD EPYC).", "phono3py and FourPhonon, phonon Boltzmann transport with three-phonon scattering and randomly sampled four-phonon processes, after a fit of force constants to given forces (20 atoms, 315 three-phonon q-points): 4.7 min on 16 vCPUs (AMD EPYC).", "Together these used 8.6 vCPU-hours."]}}